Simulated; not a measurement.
{"formula": "Zr2Rh3Pd3", "space_group": "Pmmm", "property": "electric field gradients and quadrupole couplings", "method": {"name": "r²SCAN", "program": "our DFT code", "known_error": "In our tests on 74 crystals, none a known magnet or with a U, 83 quadrupole couplings lay typically 10% from the measured ones, but small ones can be far off, and in four salts with nearly degenerate d orbitals Fe's Mössbauer splittings were mostly 1.6 to 3 times too large."}, "notes": ["The gradients are for atoms at rest. Vzz is the tensor's principal value of largest size. A coupling is the size of eQVzz/h, for the isotope's tabulated quadrupole moment Q (Stone, IAEA, INDC(NDS)-0833, 2021). A site's number counts its element's sites in the structure's order.", "The gradients are those of the magnetic state, whose order, uneven filling of the orbitals or slight distortion can give a site a gradient or an asymmetry that the structure's symmetry forbids. Where it makes a site's atoms differ, the largest is given. An NQR line leaves out the hyperfine field of that order, which would split it."], "caution": "Some of these results are doubtful; see the notes after them.", "values": {"sites": {"Zr": {"Vzz_1e21_V_per_m2": 0.51, "asymmetry": 0.75, "isotope": "91Zr", "quadrupole_coupling_size_MHz": 2.15, "highest_NQR_line_MHz": 0.593}, "Rh1": {"Vzz_1e21_V_per_m2": -5.32, "asymmetry": 0.03}, "Rh2": {"Vzz_1e21_V_per_m2": -5.57, "asymmetry": 0.05}, "Rh3": {"Vzz_1e21_V_per_m2": -4.52, "asymmetry": 0.3}, "Pd1": {"Vzz_1e21_V_per_m2": -6.93, "asymmetry": 0.19, "Vzz_axis": "along a", "isotope": "105Pd", "quadrupole_coupling_size_MHz": 111, "highest_NQR_line_MHz": 32.9}, "Pd2": {"Vzz_1e21_V_per_m2": -5.79, "asymmetry": 0.02, "Vzz_axis": "along c", "isotope": "105Pd", "quadrupole_coupling_size_MHz": 92.5, "highest_NQR_line_MHz": 27.7}}}, "structure": {"cell": {"a": 3.966, "b": 4.029, "c": 7.8}, "sites": [["Zr", "2q", 0, 0, 0.2453], ["Rh", "1b", 0.5, 0, 0], ["Rh", "1d", 0.5, 0, 0.5], ["Rh", "1e", 0, 0.5, 0], ["Pd", "1g", 0, 0.5, 0.5], ["Pd", "2t", 0.5, 0.5, 0.2493]], "relaxed_in": "r²SCAN", "starting_structure": "a calculated one from the Materials Project"}, "ground_state": {"method": "r²SCAN", "program": "our DFT code", "energy_above_hull_meV_per_atom": 42, "magnetic_order": "ferromagnetic"}, "notes_on_the_results": {"notes": ["By Löwdin's projections, Pd1's d orbitals hold 9.24 electrons, and dxy + dx²−y² − (dxz + dyz)/2 − dz² is −0.01, with z along the axis of Vzz; Pd2's d orbitals hold 9.21 electrons, and dxy + dx²−y² − (dxz + dyz)/2 − dz² is 0.00, with z along the axis of Vzz. These counts move charge from anions to cations, so they compare only between sites with like neighbours, and to about 0.03 electron. A positive imbalance makes Vzz more positive, but uneven p orbitals, which aren't counted, often outweigh it.", "The gradient at Pd1 and Pd2 is what is left of large parts that cancel. In our repeats of gradients over 0.3 × 10²¹ V/m² that passed our other checks, our DFT code's and VASP's sizes differed by over a quarter at 3 of 36 sites of Pd and 12 of 55 of Pt.", "At Zr, Rh1, Rh2 and Rh3, a coarser mesh of k-points may change the gradient by up to a quarter, or by 0.04 × 10²¹ V/m² where it is small.", "The remaining notes are on the crystal's structure and ground state.", "DFT often gives a metal weak moments that the real one lacks, so this one's may not be real.", "The ground state leaves out spin–orbit coupling, which is strong on Rh, and can change or remove the moments, and with them the order and any gap."]}, "run_times": {"this_property": ["Our DFT code, r²SCAN single point with electric field gradients, 2 runs (8 atoms, spin-polarised): 51 s (1,452 k-points) and 85 s (3,150 k-points) on 16 vCPUs (AMD EPYC).", "Our DFT code, r²SCAN single point (8 atoms, 672 k-points, spin-polarised): 31 s on 16 vCPUs (AMD EPYC).", "Together these used 45 vCPU-minutes."]}}